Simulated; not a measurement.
{"formula": "SrGe3Se4", "space_group": "Pm", "property": "Raman spectrum", "method": {"name": "harmonic modes at Γ, from force constants by displacements in r²SCAN+rVV10, and Born charges and Raman tensors by perturbation theory in r²SCAN, with Placzek's formula for a powder's areas at 532 nm and 300 K, off resonance", "program": "The DFT code, with our own scripts for the modes, their symmetries and their areas", "known_error": "In our tests on 40 insulators, half of 110 measured Raman lines were met within 1.4%, and nine in ten within 7%."}, "notes": ["Strongest means of largest area. Widths aren't calculated, and a narrow line may stand taller.", "Only a few kinds of bond are examined in naming a mode's motion, so it may also stretch others.", "Polar modes are given at their transverse frequencies, with only the Raman area that is scattered within about 15 cm⁻¹ of those. Their longitudinal and oblique waves scatter at other frequencies, and are left out of the lines, the total and the shares.", "Stability away from Γ wasn't calculated."], "caution": "Some of these results are doubtful; see the notes after them.", "values": {"lines_allowed_by_symmetry": 21, "strongest_line_cm-1": null, "strongest_line_percent_of_area": null, "strongest_line_efficiency_1e-9_per_cm_per_sr": null, "total_efficiency_1e-9_per_cm_per_sr": null, "lines": [{"frequency_cm-1": 38, "symmetry": "A′", "area_percent_of_strongest": null, "kinetic_energy_and_motion": "Se 51%, Ge 44%"}, {"frequency_cm-1": 46, "symmetry": "A″", "area_percent_of_strongest": null, "kinetic_energy_and_motion": "Ge 46%, Se 46%"}, {"frequency_cm-1": 55, "symmetry": "A′", "area_percent_of_strongest": null, "kinetic_energy_and_motion": "Se 50%, Ge 26%, Sr 24%"}, {"frequency_cm-1": 59, "symmetry": "A″", "area_percent_of_strongest": null, "kinetic_energy_and_motion": "Se 44%, Ge 37%, Sr 19%"}, {"frequency_cm-1": 69, "symmetry": "A″", "area_percent_of_strongest": null, "kinetic_energy_and_motion": "Se 45%, Ge 41%"}, {"frequency_cm-1": 73, "symmetry": "A′", "area_percent_of_strongest": null, "kinetic_energy_and_motion": "Se 59%, Ge 27%"}, {"frequency_cm-1": 88, "symmetry": "A′", "area_percent_of_strongest": null, "kinetic_energy_and_motion": "Ge 54%, Se 45%"}, {"frequency_cm-1": 100, "symmetry": "A′", "area_percent_of_strongest": null, "kinetic_energy_and_motion": "Ge 55%, Se 44%"}, {"frequency_cm-1": 112, "symmetry": "A′", "area_percent_of_strongest": null, "kinetic_energy_and_motion": "Sr 62%, Se 27%"}, {"frequency_cm-1": 122, "symmetry": "A′", "area_percent_of_strongest": null, "kinetic_energy_and_motion": "Se 61%, Ge 21%, Sr 19%"}, {"frequency_cm-1": 129, "symmetry": "A″", "area_percent_of_strongest": null, "kinetic_energy_and_motion": "Se 53%, Ge 47%; stretches Ge–Se"}, {"frequency_cm-1": 149, "symmetry": "A″", "area_percent_of_strongest": null, "kinetic_energy_and_motion": "Ge 52%, Se 46%; stretches Ge–Se"}, {"frequency_cm-1": 157, "symmetry": "A″", "area_percent_of_strongest": null, "kinetic_energy_and_motion": "Se 63%, Ge 37%; stretches Ge–Se"}, {"frequency_cm-1": 164, "symmetry": "A′", "area_percent_of_strongest": null, "kinetic_energy_and_motion": "Se 54%, Ge 26%, Sr 20%"}, {"frequency_cm-1": 164, "symmetry": "A″", "area_percent_of_strongest": null, "kinetic_energy_and_motion": "Se 52%, Sr 44%"}, {"frequency_cm-1": 177, "symmetry": "A′", "area_percent_of_strongest": null, "kinetic_energy_and_motion": "Se 66%, Sr 23%"}, {"frequency_cm-1": 184, "symmetry": "A′", "area_percent_of_strongest": null, "kinetic_energy_and_motion": "Se 50%, Ge 48%; stretches Ge–Se"}, {"frequency_cm-1": 197, "symmetry": "A′", "area_percent_of_strongest": null, "kinetic_energy_and_motion": "Ge 51%, Se 48%; stretches Ge–Se"}, {"frequency_cm-1": 202, "symmetry": "A′", "area_percent_of_strongest": null, "kinetic_energy_and_motion": "Ge 55%, Se 44%; stretches Ge–Se"}, {"frequency_cm-1": 224, "symmetry": "A′", "area_percent_of_strongest": null, "kinetic_energy_and_motion": "Ge 52%, Se 48%; stretches Ge–Se"}, {"frequency_cm-1": 251, "symmetry": "A′", "area_percent_of_strongest": null, "kinetic_energy_and_motion": "Se 50%, Ge 49%; stretches Ge–Se"}], "optical_modes_by_where_symmetry_allows_them": {"Raman and infrared": "14A′ + 7A″"}, "mean_electronic_permittivity": 12.18}, "structure": {"cell": {"a": 4.351, "b": 3.996, "c": 11.337, "beta": 89.88}, "sites": [["Sr", "1a", 0, 0, 0], ["Ge", "1a", 0.22, 0, 0.4945], ["Ge", "1b", 0.5485, 0.5, 0.2872], ["Ge", "1b", 0.8113, 0.5, 0.7707], ["Se", "1a", 0.4437, 0, 0.7726], ["Se", "1a", 0.9353, 0, 0.2883], ["Se", "1b", 0.4992, 0.5, 0.07], ["Se", "1b", 0.8715, 0.5, 0.5558]], "relaxed_in": "r²SCAN+rVV10", "starting_structure": "a calculated one from the Open Quantum Materials Database"}, "ground_state": {"method": "r²SCAN+rVV10", "program": "dft", "energy_above_hull_meV_per_atom": 76, "magnetic_order": "none"}, "notes_on_the_results": {"notes": ["In r²SCAN+rVV10 the least direct gap is only 0.67 eV, under our limit of 0.7 eV, below which a response of third order depends strongly on the gap, and may not be converged. So the lines' areas are unsettled, and nothing that rests on them counts as a value.", "Its lines under 50 cm⁻¹ aren't counted among the strongest, in the shares or in the efficiencies. They lie close to the laser's own line, and their areas go nearly as the inverse square of an unsure frequency. As calculated, and in percent of the strongest line above 50 cm⁻¹, those areas are 16 at 38 and 32 at 46 cm⁻¹.", "By the unsettled areas, the line of largest area above 50 cm⁻¹, at 129 cm⁻¹ and of symmetry A″, has an efficiency of 48074 × 10⁻⁹ per cm and steradian, and 40% of the area of all the transverse lines above 50 cm⁻¹. Together, they have 119570 × 10⁻⁹ per cm and steradian.", "In the vibration at 129 cm⁻¹, with the largest move of an atom taken as 0.1 Å, the first-order changes of length include −0.15 to +0.15 Å for Ge–Se (2.45 to 2.65 Å long, and changing most at 2.61).", "For the three strongest lines above 50 cm⁻¹ by the unsettled areas, the sites with at least 15% of the kinetic energy are: Se2 (52%) and Ge2 (46%) in the A″ line at 129 cm⁻¹; Se1 (26%), Ge3 (20%) and Ge1 (16%) in the A″ line at 69 cm⁻¹; Se1 (41%) and Sr (19%) in the A′ line at 122 cm⁻¹. An element's sites are numbered in the structure's order.", "With a least direct gap of only 0.67 eV in r²SCAN+rVV10, the Raman strengths are rough, and in our test a gap of 1.2 eV gave ZnO the wrong strongest line. They grow fast as a gap narrows, so any error in the gap shows in them, and a laser of 2.33 eV that is near the real gap, or above it, gives other strengths, by resonance.", "The remaining notes are on the crystal's structure and ground state.", "At its size, the gap in r²SCAN+rVV10 is typically 20 to 40% too narrow, by our tests, and can be under half the real one."]}, "run_times": {"this_property": ["r²SCAN+rVV10 finite-difference Γ-point phonons with their ground state (8 atoms, 196 k-points): 1.9 min on 16 vCPUs (AMD EPYC).", "r²SCAN DFPT permittivity and Born charges with their ground state (8 atoms, 196 k-points, 504-point k-mesh for the density and further k-points of its own for the field's response): 65 s on 16 vCPUs (AMD EPYC).", "r²SCAN DFPT Raman tensors and χ⁽²⁾ with their ground state (8 atoms, 72 k-points, 624-point k-mesh for the density and further k-points of its own for the field's response): 17 min on 16 vCPUs (AMD EPYC).", "Together these used 5.4 vCPU-hours."]}}